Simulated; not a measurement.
{"material": "amorphous Ge₁₉Sn₅Se₇₆", "nominal_atomic_percent": {"Ge": 19.0, "Se": 76.0, "Sn": 5.0}, "how_its_cells_were_made": "A learned potential (a NEP) cooled 6 melts of about 100 atoms (starting temperature 1200 K) at 0.7 K/ps, under 0.3 GPa, and another, PET-MAD, annealed them. VASP, in r²SCAN+rVV10 without spin, then relaxed each glass's atoms and volume at 0 K. The melts were cooled under a load, which was chosen to bring six trial glasses near their measured densities. So fast a quench leaves more disorder than a real glass has, and the composition may really crystallise or unmix.", "cell": "Number 4 of 6. One cell's values scatter about the glass's.", "atoms_in_the_cell": {"Ge": 19, "Se": 76, "Sn": 5}, "structure": {"method": "A learned potential's quench, last relaxed in r²SCAN+rVV10 by our DFT code.", "cubic_cell_side_angstrom": 14.45, "positions_angstrom": {"Ge": [[13.02, 8.81, 9.44], [11.71, 2.56, 8.08], [2.99, 9.74, 5.38], [12.49, 12.61, 1.75], [2.64, 0.1, 4.79], [12.36, 5.97, 1.21], [6.67, 3.59, 7.39], [2.49, 14.16, 10.41], [1.92, 2.55, 0.94], [11.89, 9.47, 0.66], [4.89, 3.05, 13.29], [5.67, 5.52, 1.24], [14.17, 4.32, 8.68], [10.7, 9.83, 6.91], [4.67, 2.98, 9.77], [3.25, 12.76, 7.89], [7.27, 9.55, 7.73], [13.42, 5.76, 11.99], [7.25, 0.28, 12.99]], "Se": [[3.11, 11.28, 3.59], [8.5, 12.95, 7.55], [2.56, 3.87, 2.84], [3.32, 5.82, 1.75], [5.0, 0.82, 12.43], [0.82, 5.32, 10.57], [7.27, 6.5, 2.7], [2.61, 3.6, 13.38], [11.23, 2.54, 5.74], [12.46, 11.33, 6.24], [4.19, 0.39, 3.02], [13.71, 13.86, 11.87], [7.69, 8.18, 5.82], [4.2, 0.06, 6.58], [6.57, 1.68, 8.99], [10.95, 13.92, 0.56], [13.96, 1.96, 8.57], [8.55, 4.75, 8.08], [1.49, 13.96, 12.58], [10.32, 1.39, 9.55], [9.06, 7.27, 10.74], [13.35, 14.28, 3.22], [4.51, 13.04, 9.91], [1.09, 13.18, 8.76], [4.3, 10.03, 14.22], [8.62, 2.14, 12.77], [2.01, 7.21, 4.06], [14.44, 11.73, 0.46], [11.86, 4.89, 8.53], [1.41, 12.54, 4.71], [5.84, 8.12, 8.97], [11.59, 10.67, 2.71], [12.2, 8.01, 7.33], [12.54, 5.34, 4.69], [12.08, 13.43, 7.17], [9.3, 9.68, 4.99], [4.61, 4.61, 8.02], [10.66, 7.46, 0.56], [0.99, 1.81, 4.87], [9.32, 10.0, 8.87], [2.33, 3.2, 6.38], [6.05, 6.79, 13.67], [14.29, 6.08, 14.24], [0.91, 9.5, 11.84], [3.69, 10.46, 7.51], [6.97, 8.35, 11.01], [8.36, 10.08, 0.83], [7.89, 2.62, 3.82], [4.21, 7.75, 4.95], [2.66, 0.28, 1.26], [12.05, 3.82, 12.27], [9.05, 5.29, 11.96], [6.1, 3.43, 5.09], [13.38, 6.91, 3.17], [4.91, 9.39, 1.98], [8.17, 12.84, 11.86], [11.11, 10.54, 13.15], [11.02, 4.0, 1.51], [0.87, 8.7, 5.61], [0.93, 9.14, 9.53], [14.29, 9.35, 0.63], [5.4, 4.48, 11.44], [9.29, 13.74, 3.98], [0.99, 5.04, 6.74], [12.23, 11.01, 9.81], [13.94, 2.5, 12.65], [6.13, 3.22, 0.85], [7.18, 14.04, 0.79], [2.51, 2.07, 9.94], [3.97, 7.85, 13.41], [8.15, 0.09, 5.91], [12.11, 7.61, 11.31], [6.47, 11.72, 7.19], [14.03, 2.09, 0.53], [10.34, 6.07, 5.07], [6.81, 10.69, 2.47]], "Sn": [[8.63, 3.22, 10.32], [11.48, 0.13, 4.96], [8.97, 12.4, 14.29], [13.44, 11.3, 12.08], [9.16, 4.81, 3.16]]}}, "density": {"method": "The volume that VASP's r²SCAN+rVV10 gave after the learned potential's quench.", "known_error": "It was about 4% under the measured density in 32 chalcogenide glasses and films.", "g_per_cm3": 4.39}, "thermal_conductivity": {"method": "Calculated by the harmonic theory of Allen and Feldman, in r²SCAN+rVV10 without spin, by our plane-wave PAW DFT code. That relaxed the cell's atoms again at its volume, to 0.003 eV/Å, and found its force constants by perturbation theory, at 300 eV and Γ. They were interpolated to 4×4×4 wavevectors, with the long-ranged forces of the Born charges. A mode's diffusivity sums its couplings to the others by the heat flux, and we gave that sum's delta function a Gaussian's standard deviation of 0.38 meV, which is four spacings of the lower half of the modes. The modes have Bose–Einstein statistics, and the structure is frozen at every temperature. Anharmonicity, the long free paths of sound waves, any electrons' heat and a film's interfaces are left out.", "known_error": "It usually reads low, and it failed its check on changes. For about 35 chalcogenide glasses and films at room temperature, it gave a median of about 0.75 of the measured value, and 0.6 to 1.15 for eight in ten. Most bulk selenides read about 0.7, as did Ge₂Sb₂Te₅, the best-measured film, while one laboratory's films and two Te-rich glasses mostly read high. It followed the changes among bulk Ge–Ga–Se glasses, but among like tellurides it did worse than assuming none. Other temperatures are unchecked, and many such glasses soften or crystallise below 600 K.", "at_300_k_w_per_m_k": 0.148, "along_x_y_and_z_at_300_k_w_per_m_k": [0.127, 0.15, 0.166], "by_temperature_w_per_m_k": {"100 K": 0.133, "150 K": 0.141, "200 K": 0.145, "250 K": 0.147, "300 K": 0.148, "400 K": 0.149, "500 K": 0.149, "600 K": 0.15}}, "dielectric_response": {"method": "Perturbation theory in r²SCAN+rVV10 by our DFT code, on one shifted k-point, with the ions' part from the harmonic modes at Γ. One soft mode can dominate that part in a cell.", "known_error": "These weren't checked against measurements, and defect levels in a quenched cell's gap can inflate them. In 99 chalcogenide cells the electronic constant was a median 6% above that of a method in VASP, and the static one 9%.", "electronic_dielectric_constant": 7.23, "static_dielectric_constant": 9.83, "mean_born_charges_e": {"Ge": 2.44, "Se": -0.81, "Sn": 3.11}}, "run_times": ["r²SCAN+rVV10 relaxation, perturbation theory with a field and Allen–Feldman sums in our DFT code (100 atoms): 1,060 s on 16 vCPUs (AMD EPYC)."]}